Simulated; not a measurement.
{"material": "amorphous SiO₂/largely crystalline HfO₂ with an oxide layer of 75% W and 25% Yb", "family": "dipole layers between amorphous silica and largely crystalline hafnia", "design": {"dopant": "W", "codopant": "Yb", "share": 25}, "added_cations_1e14_per_cm2": {"W": 5.44, "Yb": 1.81}, "method": "Learned potentials made this structure. NEP89 quenched the two films, and PET-MAD relaxed them, and then, with every mass set to 25 u, melted the middle of the stack at 5000 K, held it at 3200 K for 4.5 ps, cooled it to 1400 K in 9 ps and then to 100 K, and relaxed it. r²SCAN in VASP at 420 eV (PAW, Γ point, dipole correction) then relaxed it for up to 12 steps, towards 0.12 eV/Å. Atoms tagged 0 stayed where the potentials put them, and those tagged 2 moved as one body. A threshold shift is the vacuum step of a blank, which is the same stack with a layer of HfO₂, less this stack's. The learned potential is poor for open 4f shells, so it melted Lu in place of Yb, and only the DFT relaxation tells the two apart. There Yb is trivalent, with its 4f electrons held in the core, so their levels are left out of the gap. Our DFT code has no PAW file of Eu, Gd or Yb with 4f in the core, so VASP calculated these cells. The undoped ones are our DFT code's.", "check_against_measurements": "This method missed its check: for six elements, differences between mean shifts were 0.32 V off, where 0.25 was allowed and predicting no change gives 0.44. That supports a large change's direction, and not its size. The other quantities are unchecked. No measured shift was compared for W. No measured shift was compared for Yb.", "limits": "There is no silicon channel, gate metal or fixed charge, and the layer was put at the interface by hand. The potentials have no explicit long-range electrostatics. PET-MAD's energies favour large dipoles more than r²SCAN's do, so it probably exaggerates differences between layers. The slab's free faces can set its gap. The melt's height is fixed by an assumed volume for each oxide, which the added thickness mostly repeats.", "note": "This is one small glass. Its step scatters from glass to glass by 0.6 to 1.2 V, depending on the layer, so only the mean of many is a prediction. A state's shares are of its weight inside VASP's PAW spheres, and another division would give other shares.", "zero_of_the_shifts": "The blank only adds HfO₂ to HfO₂, which should shift nothing, yet its vacuum step lies 0.26 ± 0.05 V from that of the stack with no layer, for an unknown cause. So the zero of these shifts is unsure by about that much, and those from the blank were mostly more negative than the measured ones. This layer's mean shift is negative from the blank and positive from the stack with no layer, so the calculation doesn't show which way it moves a threshold.", "threshold_shift_of_all_cells_V": {"mean": -0.183, "standard_error": 0.09, "cells": 126, "mean_from_the_stack_with_no_layer": 0.083}, "r2SCAN": {"vacuum_step_hafnia_less_silica_eV": -1.739, "slab_gap_eV": 2.591, "highest_filled_state_shares": {"O": 0.95, "Si": 0.0, "Hf": 0.05, "Yb": 0.0, "W": 0.0}, "lowest_empty_state_shares": {"O": 0.22, "Si": 0.0, "Hf": 0.07, "Yb": 0.0, "W": 0.71}, "threshold_shift_V": 0.058, "largest_force_left_eV_per_angstrom": 0.112, "dopants": {"W": {"effective_coordination_number": 4.69, "oxygen_bond_angstrom": 1.855, "share_of_its_oxygens_on_Si": 0.12, "share_of_its_oxygens_on_Hf": 0.58}, "Yb": {"effective_coordination_number": 5.28, "oxygen_bond_angstrom": 2.175, "share_of_its_oxygens_on_Si": 0.33, "share_of_its_oxygens_on_Hf": 0.58}}, "Si_O_Si_bridges": 42, "oxygens_on_one_Si": 12, "O_O_bonds": 0}, "structure_from_the_learned_potentials": {"cell_angstrom": [10.5, 10.5, 30.0], "elements": "O O Si O O Si O Si Si O O O Si O O O O O O O O O O Si O O O O O Si Si O Si Si O O O O Si O O O O Si Si O Si Si Si O O Si Si O Si O O O Si O O O Si O Si O O Si O O O Si O O Hf O O O Hf O Hf O O O O O O Hf O O Hf O O O O O Hf O Hf O Hf O Hf O Hf Hf O Hf Hf Hf O Hf O O Hf O O Hf O Hf O Hf O O O O O O O O Hf Hf O Hf O O O O Hf O Hf O O O Yb O W O O O O O Yb O W O O O W O O W O O W O O W O O O O O", "tags": "10111001000001111011110001100110010111100010001010000010110100100001101012122121121112211211112112221122221222212121212211221221111211122221121211111111111111111111111111111", "positions_angstrom": [[6.868, 7.58, 11.257], [4.267, 9.809, 8.614], [2.369, 1.47, 11.638], [10.322, 2.799, 16.454], [0.895, 2.176, 11.526], [1.011, 0.326, 6.567], [6.202, 9.382, 6.694], [7.69, 0.363, 11.872], [4.406, 6.244, 7.035], [1.91, 1.123, 5.465], [3.037, 5.492, 7.426], [6.726, 3.792, 5.006], [10.164, 8.204, 6.454], [1.228, 6.546, 9.658], [8.724, 0.95, 13.026], [2.192, 0.029, 12.365], [8.923, 3.438, 11.158], [7.624, 4.59, 7.424], [1.939, 9.242, 10.146], [6.599, 10.212, 12.898], [3.346, 2.277, 12.698], [2.918, 1.125, 10.119], [8.337, 10.475, 7.684], [10.288, 6.881, 8.995], [7.386, 8.302, 8.732], [2.017, 4.065, 9.23], [8.262, 9.756, 10.82], [5.408, 3.419, 7.288], [9.9, 5.67, 7.989], [1.613, 9.158, 11.736], [3.122, 6.519, 12.668], [10.489, 1.35, 7.272], [3.357, 1.663, 5.992], [1.778, 5.21, 10.374], [8.288, 2.269, 6.352], [10.119, 3.448, 13.459], [3.041, 5.547, 11.351], [0.609, 4.76, 11.39], [7.922, 8.226, 10.271], [9.252, 4.658, 5.502], [2.946, 2.609, 7.273], [0.332, 9.541, 5.841], [2.312, 7.861, 12.322], [2.288, 4.052, 7.601], [7.985, 3.82, 6.034], [8.599, 2.178, 8.988], [7.79, 2.779, 10.233], [4.647, 9.438, 7.073], [2.771, 10.268, 9.176], [0.233, 6.815, 5.819], [1.908, 10.267, 7.791], [6.268, 4.406, 8.277], [8.918, 1.454, 7.59], [4.84, 5.424, 5.67], [3.287, 2.015, 14.343], [10.433, 8.205, 8.068], [0.078, 9.117, 12.291], [6.634, 3.818, 9.729], [7.622, 9.087, 7.347], [9.246, 7.255, 10.168], [4.16, 0.255, 6.22], [5.475, 5.844, 8.244], [10.372, 3.423, 11.87], [4.175, 7.852, 6.826], [10.364, 5.351, 6.457], [8.543, 8.26, 6.294], [1.026, 4.237, 6.6], [10.053, 8.939, 13.817], [4.545, 6.898, 13.201], [4.233, 2.712, 5.076], [7.052, 1.593, 11.035], [5.255, 3.833, 5.691], [4.242, 2.186, 19.402], [6.684, 0.626, 24.934], [6.321, 2.157, 20.304], [6.688, 4.125, 24.944], [1.433, 0.623, 24.934], [9.409, 6.073, 20.143], [2.729, 9.366, 24.565], [9.289, 8.086, 18.424], [4.53, 5.619, 20.258], [9.455, 2.373, 23.175], [2.668, 0.574, 20.901], [4.456, 4.806, 18.377], [4.257, 9.526, 19.225], [9.126, 7.625, 24.986], [6.733, 5.872, 22.982], [3.228, 2.563, 21.17], [4.199, 2.934, 15.35], [6.729, 9.375, 22.977], [1.166, 5.823, 20.736], [0.559, 7.703, 21.293], [1.099, 4.935, 18.764], [5.119, 7.485, 21.224], [6.734, 2.382, 22.98], [6.585, 2.717, 18.229], [4.652, 3.118, 17.371], [1.481, 5.869, 22.982], [2.731, 2.369, 24.568], [6.685, 7.626, 24.936], [5.683, 9.302, 20.569], [5.176, 3.754, 21.208], [7.981, 9.372, 24.561], [4.201, 9.368, 23.175], [0.067, 0.623, 23.461], [7.982, 2.371, 24.565], [2.688, 10.149, 16.944], [7.982, 5.872, 24.567], [2.73, 5.867, 24.57], [0.066, 7.622, 23.461], [3.875, 7.619, 24.992], [10.266, 1.867, 14.607], [3.879, 4.118, 24.994], [1.394, 4.611, 16.267], [5.316, 7.62, 23.464], [0.178, 4.091, 21.361], [4.204, 5.87, 23.182], [10.027, 2.381, 20.586], [1.433, 7.619, 24.937], [0.07, 4.123, 23.465], [2.833, 6.755, 19.815], [8.278, 3.061, 17.198], [9.126, 0.62, 24.986], [9.453, 9.373, 23.169], [2.807, 4.502, 20.968], [3.874, 0.614, 24.988], [1.484, 2.379, 22.981], [8.26, 1.807, 15.574], [2.607, 2.515, 17.436], [9.572, 0.34, 19.013], [1.19, 9.612, 20.936], [5.32, 4.122, 23.468], [10.443, 0.564, 21.39], [2.951, 0.64, 18.729], [1.596, 9.54, 19.044], [4.206, 2.372, 23.181], [1.48, 9.37, 22.978], [9.129, 4.12, 24.988], [5.315, 0.62, 23.462], [4.326, 8.314, 16.525], [7.806, 10.471, 14.709], [1.437, 4.122, 24.943], [5.348, 0.703, 21.375], [9.454, 5.872, 23.178], [6.292, 7.993, 13.136], [8.457, 8.655, 13.948], [8.152, 6.513, 19.02], [7.02, 4.258, 16.028], [6.033, 9.664, 15.25], [9.793, 3.022, 18.668], [7.268, 8.296, 19.616], [9.625, 5.745, 15.451], [2.859, 8.092, 18.09], [10.128, 10.284, 14.774], [1.023, 3.424, 17.839], [3.814, 0.433, 14.576], [2.213, 5.833, 13.944], [6.649, 5.801, 19.681], [1.026, 6.148, 15.308], [7.25, 7.078, 17.046], [4.87, 0.874, 17.263], [4.418, 10.062, 16.08], [1.655, 7.142, 16.594], [1.479, 2.315, 19.518], [8.332, 9.7, 18.553], [0.373, 7.694, 14.438], [8.126, 2.652, 20.616], [7.818, 5.887, 15.852], [6.956, 0.192, 19.487], [8.599, 5.131, 17.781], [7.117, 6.393, 14.346], [1.719, 1.963, 14.699], [7.992, 10.007, 16.858]]}, "structure_after_r2SCAN": {"cell_angstrom": [10.5, 10.5, 30.0], "elements": "O O Si O O Si O Si Si O O O Si O O O O O O O O O O Si O O O O O Si Si O Si Si O O O O Si O O O O Si Si O Si Si Si O O Si Si O Si O O O Si O O O Si O Si O O Si O O O Si O O Hf O O O Hf O Hf O O O O O O Hf O O Hf O O O O O Hf O Hf O Hf O Hf O Hf Hf O Hf Hf Hf O Hf O O Hf O O Hf O Hf O Hf O O O O O O O O Hf Hf O Hf O O O O Hf O Hf O O O Yb O W O O O O O Yb O W O O O W O O W O O W O O W O O O O O", "tags": "10111001000001111011110001100110010111100010001010000010110100100001101012122121121112211211112112221122221222212121212211221221111211122221121211111111111111111111111111111", "positions_angstrom": [[6.808, 7.438, 11.172], [4.267, 9.809, 8.614], [2.254, 1.268, 11.591], [10.259, 2.232, 16.27], [0.838, 2.06, 11.444], [1.011, 0.326, 6.567], [6.202, 9.382, 6.694], [7.675, 0.206, 11.817], [4.406, 6.244, 7.035], [1.91, 1.123, 5.465], [3.037, 5.492, 7.426], [6.726, 3.792, 5.006], [10.164, 8.204, 6.454], [1.184, 6.498, 9.722], [8.765, 0.679, 12.96], [1.923, -0.167, 12.274], [8.857, 3.322, 11.237], [7.624, 4.59, 7.424], [2.036, 9.021, 10.102], [6.62, 9.98, 12.835], [3.304, 1.924, 12.669], [2.85, 0.987, 10.103], [8.337, 10.475, 7.684], [10.288, 6.881, 8.995], [7.386, 8.302, 8.732], [1.938, 4.017, 9.203], [8.284, 9.624, 10.786], [5.408, 3.419, 7.288], [9.9, 5.67, 7.989], [1.626, 8.866, 11.674], [3.139, 6.256, 12.658], [10.489, 1.35, 7.272], [3.357, 1.663, 5.992], [1.7, 5.114, 10.374], [8.288, 2.269, 6.352], [10.186, 3.155, 13.486], [3.012, 5.377, 11.292], [0.552, 4.646, 11.416], [7.894, 8.117, 10.248], [9.252, 4.658, 5.502], [2.946, 2.609, 7.273], [0.332, 9.541, 5.841], [2.478, 7.712, 12.382], [2.288, 4.052, 7.601], [7.985, 3.82, 6.034], [8.599, 2.178, 8.988], [7.752, 2.707, 10.242], [4.647, 9.438, 7.073], [2.759, 10.151, 9.162], [0.233, 6.815, 5.819], [1.908, 10.267, 7.791], [6.268, 4.406, 8.277], [8.918, 1.454, 7.59], [4.84, 5.424, 5.67], [3.238, 1.454, 14.254], [10.433, 8.205, 8.068], [0.097, 8.596, 12.175], [6.62, 3.768, 9.725], [7.622, 9.087, 7.347], [9.207, 7.157, 10.145], [4.16, 0.255, 6.22], [5.475, 5.844, 8.244], [10.337, 3.288, 11.883], [4.175, 7.852, 6.826], [10.364, 5.351, 6.457], [8.543, 8.26, 6.294], [1.026, 4.237, 6.6], [10.034, 8.413, 13.687], [4.585, 6.486, 13.202], [4.233, 2.712, 5.076], [7.046, 1.464, 11.008], [5.255, 3.833, 5.691], [4.219, 1.389, 19.224], [6.656, -0.221, 24.702], [6.301, 1.367, 20.144], [6.66, 3.278, 24.712], [1.405, -0.223, 24.703], [9.39, 5.306, 19.974], [2.701, 8.519, 24.334], [9.255, 7.356, 18.225], [4.502, 4.832, 20.126], [9.426, 1.526, 22.943], [2.656, -0.25, 20.684], [4.421, 4.056, 18.254], [4.266, 8.723, 19.018], [9.098, 6.778, 24.755], [6.704, 5.025, 22.751], [3.163, 1.753, 20.952], [4.204, 2.286, 15.273], [6.701, 8.528, 22.745], [1.147, 5.004, 20.547], [0.553, 6.875, 21.094], [1.12, 4.22, 18.586], [5.087, 6.702, 21.038], [6.706, 1.535, 22.749], [6.549, 2.009, 18.095], [4.644, 2.389, 17.257], [1.453, 5.023, 22.751], [2.703, 1.522, 24.336], [6.657, 6.78, 24.704], [5.673, 8.508, 20.379], [5.16, 2.95, 21.022], [7.953, 8.525, 24.329], [4.173, 8.521, 22.943], [0.039, -0.224, 23.229], [7.954, 1.524, 24.333], [2.653, 9.427, 16.746], [7.954, 5.025, 24.336], [2.702, 5.02, 24.338], [0.038, 6.775, 23.23], [3.846, 6.772, 24.761], [10.225, 1.39, 14.408], [3.851, 3.271, 24.763], [1.397, 3.979, 16.063], [5.287, 6.773, 23.233], [0.154, 3.255, 21.139], [4.176, 5.023, 22.95], [10.025, 1.529, 20.364], [1.405, 6.772, 24.706], [0.042, 3.276, 23.233], [2.828, 5.975, 19.658], [8.24, 2.422, 17.102], [9.098, -0.227, 24.754], [9.425, 8.527, 22.937], [2.79, 3.696, 20.791], [3.846, -0.233, 24.756], [1.456, 1.532, 22.75], [8.226, 1.231, 15.484], [2.591, 1.787, 17.259], [9.549, -0.349, 18.799], [1.205, 8.77, 20.716], [5.292, 3.275, 23.237], [10.45, -0.296, 21.166], [2.95, -0.157, 18.535], [1.617, 8.719, 18.832], [4.178, 1.525, 22.949], [1.452, 8.524, 22.747], [9.101, 3.274, 24.757], [5.287, -0.227, 23.231], [4.254, 7.598, 16.205], [7.798, 9.979, 14.588], [1.409, 3.275, 24.711], [5.326, -0.118, 21.171], [9.426, 5.026, 22.947], [6.289, 7.624, 13.102], [8.422, 8.187, 13.746], [8.114, 5.787, 18.874], [6.971, 3.586, 15.868], [6.018, 9.05, 15.026], [9.814, 2.312, 18.504], [7.285, 7.566, 19.489], [9.548, 5.175, 15.352], [2.915, 7.306, 17.895], [10.079, 9.782, 14.611], [1.025, 2.727, 17.627], [3.738, -0.159, 14.37], [2.232, 5.469, 13.861], [6.605, 5.057, 19.522], [0.939, 5.554, 15.175], [7.14, 6.377, 16.961], [4.837, 0.129, 17.076], [4.35, 9.377, 15.83], [1.473, 6.502, 16.547], [1.479, 1.534, 19.34], [8.313, 8.979, 18.359], [0.291, 7.15, 14.343], [8.127, 1.796, 20.383], [7.722, 5.244, 15.697], [6.913, -0.571, 19.29], [8.577, 4.438, 17.6], [7.07, 5.859, 14.202], [1.666, 1.401, 14.6], [7.952, 9.322, 16.662]]}, "run_times": ["melt and quench of 2 cells with the learned potential PET-MAD, 64 runs (173 atoms): 2,274 to 6,916 s each on 4 vCPUs (AMD EPYC, Intel Xeon).", "r²SCAN relaxation in VASP, 128 runs (173 atoms): 1,358 to 14,206 s each on 16 vCPUs (AMD EPYC, Intel Xeon).", "HSE06 single point in VASP, 4 runs (173 atoms): 2,264 to 3,886 s each on 16 vCPUs (AMD EPYC, Intel Xeon)."]}